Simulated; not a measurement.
{"formula": "Y6MgAg5", "space_group": "Immm", "property": "Bader charges", "method": {"name": "r²SCAN, with Bader's analysis of the density", "program": "our DFT code", "known_error": "In our tests on over 100 crystals, our DFT code's and VASP's mean charges of an element differed by 0.01 e in the median, and by about 0.3 e at most, in perchlorates, where our DFT code's match a calculation with all the electrons."}, "notes": ["Sites are numbered by element in the order of the structure's list, and are given only where an element's atoms differ by 0.05 e or more.", "A Bader charge is not an oxidation state: in a salt it's usually smaller, and in an alloy it also counts how the atoms share the space.", "Our own script averages the atoms' charges, and gives any maximum of the density on a bond between two like atoms of a non-metal or metalloid to those atoms.", "Electrons between the atoms, as in an electride, count as an atom's unless the density has a maximum there."], "structure": {"cell": {"a": 5.157, "b": 7.307, "c": 15.5}, "sites": [["Y", "4g", 0, 0.2602, 0], ["Y", "8l", 0, 0.2459, 0.3294], ["Mg", "2b", 0, 0.5, 0.5], ["Ag", "2c", 0.5, 0.5, 0], ["Ag", "4i", 0, 0, 0.1551], ["Ag", "4j", 0.5, 0, 0.3332]], "relaxed_in": "r²SCAN", "starting_structure": "a calculated one from the Alexandria database"}, "values": {"mean_charges_e": {"Y": 1.5, "Mg": 0.07, "Ag": -1.82}, "charges_of_unlike_sites_e": {"Ag1": -1.89, "Ag2": -1.94, "Ag3": -1.66}, "mean_basin_volumes_Å3": {"Y": 18.1, "Mg": 19.4, "Ag": 32.8}}, "ground_state": {"method": "r²SCAN", "program": "our DFT code", "energy_above_hull_meV_per_atom": 10, "magnetic_order": "none"}, "run_times": {"this_property": ["Our DFT code, r²SCAN single point with Bader charges (12 atoms, 320 k-points): 16 s on 16 vCPUs (AMD EPYC)."]}}